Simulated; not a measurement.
{"formula": "Sr2Ag4ZnAl3", "space_group": "P-4m2", "property": "orbital make-up of the electronic states", "method": {"name": "r²SCAN, with Löwdin's projections of the states", "program": "our DFT code", "known_error": "In our tests on 61 crystals, our DFT code and VASP agreed within 0.05 eV on a centre and 1 point on a share nine times in ten, but another choice of orbitals often changes a share by 10 to 60% of itself, and typically moves a centre by 0.1 eV, or by 0.3 for an early metal's d and 0.7 for a metal's p."}, "notes": ["Our DFT code projects the states on free atoms' orbitals, made orthogonal by Löwdin's method, and our own script averages over energy, so counts and shares are approximate.", "A shell's centre is the mean energy of the middle 80% of its filled states, over all its element's atoms, and its marks are the means around their 10% and 90% points. Its count includes its share of the bonds, so a formally empty shell has one too.", "In our tests against measurement (in arXiv:1505.05245 and arXiv:2007.11150), r²SCAN put the d states of Zn and Cd 1.6 to 3.2 eV too high.", "Energies are from the Fermi level, and states are counted down to −12 eV, or −17 for Zn 3d and Al 3p. A shell may have gaps between its marks, so its centre is a mean and needn't be a level. Weight in a distant band can pull a mark far out, and the centre too.", "Densities of states are of both spins, and are converged to about 5%, except beside narrow peaks and in dips. Those at the Fermi level are averaged over about 0.1 eV, so beside a steep edge they take in its tail.", "The rest of the states lies in shells that aren't named, such as most elements' outer s, or in no orbital, as between the atoms. Most metals' empty p shells aren't projected on, so their neighbours' counts and shares take in part of that weight.", "The empty d shell of Sr is projected on for the shares, and not for the counts.", "The d shell of Sr is wide enough to take in part of the neighbours' states, so its weight at the Fermi level can be too high."], "values": {"filled_shells": {"Ag 4d": {"electrons_per_atom": 9.8, "centre_eV": -5.42, "lower_mark_eV": -6.2, "upper_mark_eV": -4.7}, "Zn 3d": {"electrons_per_atom": 10.0, "centre_eV": -7.52, "lower_mark_eV": -7.6, "upper_mark_eV": -7.0}, "Al 3p": {"electrons_per_atom": 2.8, "centre_eV": -2.23, "lower_mark_eV": -5.8, "upper_mark_eV": -0.3}}, "states_at_the_fermi_level_per_eV_per_atom": 0.5, "mean_states_per_eV_per_atom_in_ranges_from_the_fermi_level": {"−1.5 to 0 eV": 0.42, "−0.3 to 0 eV": 0.52, "0 to 0.3 eV": 0.49, "0 to 1.5 eV": 0.41}, "shares_at_the_fermi_level_percent": {"Al 3p": 47, "Sr 4d": 27, "Ag 4d": 5, "the rest": 21}, "states_at_the_fermi_level_per_eV_per_atom_of_its_element": {"Sr 4d": 0.68, "Ag 4d": 0.066, "Zn 3d": 0.007, "Al 3p": 0.78}}, "structure": {"cell": {"a": 4.584, "c": 10.473}, "sites": [["Sr", "2g", 0, 0.5, 0.2512], ["Ag", "1a", 0, 0, 0], ["Ag", "1b", 0.5, 0.5, 0], ["Ag", "2g", 0, 0.5, 0.6271], ["Zn", "1c", 0.5, 0.5, 0.5], ["Al", "1d", 0, 0, 0.5], ["Al", "2g", 0, 0.5, 0.8769]], "relaxed_in": "r²SCAN", "starting_structure": "a calculated one from the Alexandria database"}, "ground_state": {"method": "r²SCAN", "program": "our DFT code", "energy_above_hull_meV_per_atom": 69, "magnetic_order": "none"}, "notes_on_the_results": {"notes": ["Within 1.5 eV of the Fermi level the density of states, per eV and atom and averaged over about 0.1 eV, is highest (0.53) at −0.15 eV. Within 1.5 eV of the Fermi level it is lowest (0.25) at the lower end of that range."]}, "run_times": {"this_property": ["Our DFT code, r²SCAN single point with density of states, 2 runs (10 atoms, 256 k-points, 1,372-point k-mesh for the density of states): 31 to 33 s each on 16 vCPUs (AMD EPYC).", "Of these, the runs added for the analysis of the shells (methods run: r²SCAN) used 8.3 vCPU-minutes.", "Of these, the runs added for the analysis of the Fermi level (methods run: r²SCAN) used 8.8 vCPU-minutes.", "A calculation may also rest on runs that weren't added for it."]}}